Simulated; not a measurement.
{"formula": "La3C2Br3", "space_group": "C222_1", "property": "orbital make-up of the electronic states", "method": {"name": "r²SCAN+rVV10, with Löwdin's projections of the states", "program": "our DFT code", "known_error": "In our tests on 61 crystals, our DFT code and VASP agreed within 0.05 eV on a centre and 1 point on a share nine times in ten, but another choice of orbitals often changes a share by 10 to 60% of itself, and typically moves a centre by 0.1 eV, or by 0.3 for an early metal's d and 0.7 for a metal's p."}, "notes": ["Our DFT code projects the states on free atoms' orbitals, made orthogonal by Löwdin's method, and our own script averages over energy, so counts and shares are approximate.", "A shell's centre is the mean energy of the middle 80% of its filled states, over all its element's atoms, and its marks are the means around their 10% and 90% points. Its count includes its share of the bonds, so a formally empty shell has one too.", "Energies are from the Fermi level, and states are counted down to −12 eV, or −17 for La 5d, C 2p and Br 4p. A shell may have gaps between its marks, so its centre is a mean and needn't be a level. Weight in a distant band can pull a mark far out, and the centre too.", "Densities of states are of both spins, and are converged to about 5%, except beside narrow peaks and in dips. Those at the Fermi level are averaged over about 0.1 eV, so beside a steep edge they take in its tail.", "The rest of the states lies in shells that aren't named, such as most elements' outer s, or in no orbital, as between the atoms. Most metals' empty p shells aren't projected on, so their neighbours' counts and shares take in part of that weight.", "The d shell of La is wide enough to take in part of the neighbours' states, so its weight in the filled states and at the Fermi level can be too high.", "The f shell of La is empty in the free atom, so its count is mixed in from other states, and its weight in the filled states and at the Fermi level depends much on the projection.", "These states are calculated without spin–orbit coupling, which would split Br 4p."], "caution": "The crystal's structure or ground state is in some doubt; see the notes after the results.", "structure": {"cell": {"a": 11.552, "b": 17.121, "c": 17.113}, "sites": [["La", "4b", 0, 0.1226, 0.25], ["La", "4b", 0, 0.3362, 0.25], ["La", "8c", 0.0115, 0.3726, 0.5034], ["La", "8c", 0.0337, 0.1426, 0.0163], ["La", "8c", 0.2177, 0.2665, 0.3954], ["La", "8c", 0.2354, 0.2553, 0.1252], ["La", "8c", 0.239, 0.4856, 0.6062], ["C", "8c", 0.007, 0.2195, 0.1504], ["C", "8c", 0.0057, 0.279, 0.0948], ["C", "8c", 0.2391, 0.4016, 0.4756], ["C", "8c", 0.2426, 0.3426, 0.5318], ["Br", "8c", 0.0032, 0.0079, 0.6168], ["Br", "8c", 0.0114, 0.243, 0.8677], ["Br", "8c", 0.0214, 0.4948, 0.1335], ["Br", "8c", 0.2321, 0.3679, 0.7592], ["Br", "8c", 0.2371, 0.117, 0.4966], ["Br", "8c", 0.2451, 0.1146, 0.7581]], "relaxed_in": "r²SCAN+rVV10", "starting_structure": "a measured one from the Crystallography Open Database"}, "values": {"filled_shells": {"La 5d": {"electrons_per_atom": 1.8, "centre_eV": -3.54, "lower_mark_eV": -7.5, "upper_mark_eV": -0.8}, "La 4f": {"electrons_per_atom": 0.2, "centre_eV": -2.68, "lower_mark_eV": -5.9, "upper_mark_eV": -0.4}, "C 2p": {"electrons_per_atom": 3.0, "centre_eV": -3.89, "lower_mark_eV": null, "upper_mark_eV": -1.1}, "Br 4p": {"electrons_per_atom": 5.3, "centre_eV": -5.36, "lower_mark_eV": -6.1, "upper_mark_eV": -4.6}}, "states_at_the_fermi_level_per_eV_per_atom": 0.12, "mean_states_per_eV_per_atom_in_ranges_from_the_fermi_level": {"−1.5 to 0 eV": 0.26, "−0.3 to 0 eV": 0.071, "0 to 0.3 eV": 0.38, "0 to 1.5 eV": 0.63}, "shares_at_the_fermi_level_percent": {"La 5d": 71, "La 4f": 13, "C 2p": 10, "Br 4p": 3, "the rest": 4}, "states_at_the_fermi_level_per_eV_per_atom_of_its_element": {"La 5d": 0.22, "La 4f": 0.041, "C 2p": 0.048, "Br 4p": 0.009}}, "ground_state": {"method": "r²SCAN+rVV10", "program": "our DFT code", "energy_above_hull_meV_per_atom": 0, "magnetic_order": "none"}, "notes_on_the_results": {"notes": ["Part of C 2p lies far down, among the s bands, which pull its lower mark down to −8.7 eV, so that isn't given as a value.", "Within 1.5 eV of the Fermi level the density of states, per eV and atom and averaged over about 0.1 eV, is highest (1.74) at the upper end of that range. Within 1.5 eV of the Fermi level it is lowest (0.066) at −0.10 eV.", "The remaining notes are on the crystal's structure and ground state.", "The ground state's bands, in r²SCAN+rVV10, touch or overlap only slightly, and that functional can close a real gap."]}, "run_times": {"this_property": ["Our DFT code, r²SCAN+rVV10 single point with density of states (64 atoms, 48 k-points, 196-point k-mesh for the density of states): 26 min on 16 vCPUs (AMD EPYC)."]}}